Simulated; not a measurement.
{"title": "C in place of Ge, by its depth in Ge(001)-2×1", "sort": "surface segregation", "process": "epitaxy on Ge from the vapour, or its doping, pretreatment or contamination", "equation": "C (deep) + Ge (shallow) → C (shallow) + Ge (deep)", "surface": "Ge(001)-2×1: rows of dimers, four to a cell. It is clean.", "series": [{"series": "surface segregation, as the crystal changes (dopant: C; face: (001)-2×1; cover: none)", "what_changes": "the crystal", "here": "Ge, in a cell of four dimers"}, {"series": "surface segregation, as the dopant changes (crystal: Ge; face: (001)-2×1; cover: none; in a cell of four dimers)", "what_changes": "the dopant", "here": "C"}, {"series": "surface segregation, as the face changes (dopant: C; crystal: Ge; cover: none)", "what_changes": "the face", "here": "(001)-2×1, in a cell of four dimers"}, {"series": "surface segregation, as the cover changes (dopant: C; crystal: Ge; face: (001)-2×1; in a cell of four dimers)", "what_changes": "the cover", "here": "none"}, {"series": "surface segregation, as the strain changes (dopant: C; crystal: Ge; face: (001)-2×1; cover: none; in a cell of four dimers)", "what_changes": "the strain", "here": "none"}], "method": {"slab": "The slab has 14 atomic layers, and was built at the bulk's r²SCAN+rVV10 lattice constants. Its lowest two layers are held, as is the underside's ending of H. The top's reconstruction and cover were chosen, and weren't tested against others. The dopant was relaxed from the lattice's sites. No other form, such as an interstitial, was searched for. For this record DFT relaxed all but the 32 held atoms of the slab's 128 (Ge₁₁₁CH₁₆), in a periodic cell of 11.31 by 11.31 Å at 90° (1.28 nm²) that is 32.5 Å high.", "dft": "Plane-wave PAW DFT in our DFT code, with a cutoff of 510 eV (around which the plane waves fade out), a 2×2 mesh of k-points shifted from Γ by 0.5 and 0.5 of a step, Gaussian smearing of 0.02 eV and a dipole correction. Structures were converged on r²SCAN+rVV10's own forces, to 0.03 eV/Å unless a doubt says otherwise, by our optimiser, in which a learned potential only chooses the next point. Each energy is then a single point with a search for lower electronic states, magnetic ones included. The values in HSE06-D3(BJ), rev-vdW-DF2 and RPBE are such single points on r²SCAN+rVV10's structures, and not those methods' own minima or saddles. RPBE has no dispersion term, so can put a state that dispersion binds, as it does a large adsorbed molecule, far too high.", "search": "Each slab was relaxed by DFT from the built lattice, with no search for rebuilt forms, so a lower form may exist."}, "known_errors": ["This sort of step missed our check against measurements. Against 6 measured segregation enthalpies on Si(001) and Ge(001), r²SCAN+rVV10 was off by 0.29 eV on average (53% of their mean size), and too low in 4. On the same structures the error was 0.30 eV (53%) in HSE06-D3(BJ), 0.26 eV (47%) in rev-vdW-DF2, 0.28 eV (51%) in RPBE. Of 9 differences over 0.3 eV between those cases, r²SCAN+rVV10 had the right sign in 8, and was off by 0.39 eV (72%) on average. The references are all one laboratory's, from growth that may not have reached equilibrium, and no compound was checked.", "On our structures, mostly of non-metals, VASP's single points repeated 133 of r²SCAN+rVV10's barriers to 0.008 eV on average (1% of their mean size), and 159 reaction energies to 0.012 eV (1%). A finer k-mesh moved such values by under 0.01 eV on average (under 1%), and by 0.17 eV at most.", "Segregation energies can depend more on the k-mesh than that average, where the dopant gives a carrier. A dopant can also give its carrier to the surface's own states, and its energy then needn't have levelled off by the deep reference's layer.", "Energies are electronic ones, extrapolated to no smearing, with no zero-point, thermal or entropy terms and no spin–orbit coupling. They hold for this slab and coverage, and the slab's size wasn't varied for this case."], "values": [{"quantity": "segregation energy to the top atomic layer", "definition": "The neutral slab's energy with the C atom there, less that with it in the ninth atomic layer, so it's negative where the shallower site is favoured. There is one C atom to 128 Å² of the face, so neither state is the dilute bulk's.", "eV": {"r²SCAN+rVV10": -0.51, "HSE06-D3(BJ)": -0.46, "rev-vdW-DF2": -0.28, "RPBE": -0.3}, "agreement": "The slab's 3 methods with dispersion agree on the sign, and span 0.23 eV, or 45% of r²SCAN+rVV10's value. RPBE, without dispersion, has the same sign as r²SCAN+rVV10."}, {"quantity": "segregation energy to the second atomic layer", "definition": "As for the value before, at this site.", "eV": {"r²SCAN+rVV10": -0.33, "HSE06-D3(BJ)": -0.25, "rev-vdW-DF2": -0.38, "RPBE": -0.39}, "agreement": "The slab's 3 methods with dispersion agree on the sign, and span 0.13 eV, or 39% of r²SCAN+rVV10's value. RPBE, without dispersion, has the same sign as r²SCAN+rVV10."}, {"quantity": "segregation energy to the third atomic layer (between the dimer rows)", "definition": "As for the value before, at this site.", "eV": {"r²SCAN+rVV10": 0.31, "HSE06-D3(BJ)": 0.31, "rev-vdW-DF2": 0.21, "RPBE": 0.22}, "agreement": "The slab's 3 methods with dispersion agree on the sign, and span 0.10 eV, or 32% of r²SCAN+rVV10's value. RPBE, without dispersion, has the same sign as r²SCAN+rVV10."}, {"quantity": "segregation energy to the third atomic layer (under a dimer row)", "definition": "As for the value before, at this site.", "eV": {"r²SCAN+rVV10": -0.64, "HSE06-D3(BJ)": -0.6, "rev-vdW-DF2": -0.6, "RPBE": -0.61}, "agreement": "The slab's 3 methods with dispersion agree on the sign, and span 0.04 eV, or 6% of r²SCAN+rVV10's value. RPBE, without dispersion, has the same sign as r²SCAN+rVV10."}, {"quantity": "segregation energy to the fourth atomic layer (between the dimer rows)", "definition": "As for the value before, at this site.", "eV": {"r²SCAN+rVV10": 0.25, "HSE06-D3(BJ)": 0.25, "rev-vdW-DF2": 0.19, "RPBE": 0.2}, "agreement": "The slab's 3 methods with dispersion agree on the sign, and span 0.06 eV, or 24% of r²SCAN+rVV10's value. RPBE, without dispersion, has the same sign as r²SCAN+rVV10."}, {"quantity": "segregation energy to the fourth atomic layer (under a dimer row)", "definition": "As for the value before, at this site.", "eV": {"r²SCAN+rVV10": -0.54, "HSE06-D3(BJ)": -0.55, "rev-vdW-DF2": -0.46, "RPBE": -0.46}, "agreement": "The slab's 3 methods with dispersion agree on the sign, and span 0.09 eV, or 17% of r²SCAN+rVV10's value. RPBE, without dispersion, has the same sign as r²SCAN+rVV10."}, {"quantity": "segregation energy to the sixth atomic layer", "definition": "As for the value before, at this site.", "eV": {"r²SCAN+rVV10": -0.07, "HSE06-D3(BJ)": -0.06, "rev-vdW-DF2": -0.08, "RPBE": -0.06}, "agreement": "The slab's 3 methods with dispersion agree on the sign, and span 0.02 eV. RPBE, without dispersion, has the same sign as r²SCAN+rVV10."}], "states": {"about": "All of these are r²SCAN+rVV10's, unless a key names another method. An atom's number is its place in the cell, and a bonded neighbour is any atom within about 1.3 times the sum of the covalent radii, which at a saddle can be a mere contact. Bader's charges are left out where their basins were doubtful, and on a slab with covalent bonds between like atoms, where their signs can mislead. Löwdin's are on another scale, and are too positive by the electrons that their orbitals miss, as their mean shows. A slab's gap and edges are those of the whole thin slab at its k-points, surface states and underside included, so they aren't the material's own. Those points omit Γ, so they can overstate even the slab's gap, and serve only to compare states. The dipole is the whole cell's, and is positive where its positive end is on top.", "each": [{"state": "C in the top atomic layer", "formula": "Ge₁₁₁CH₁₆", "forms_relaxed_by_dft": 2, "bonded_neighbours_Å": {"C6": "Ge8 1.89, Ge13 1.96, Ge12 1.96"}, "loewdin_charges_e": {"C6": -0.69, "mean of all atoms": 0.03}, "gap_eV": {"r²SCAN+rVV10": 0.3, "HSE06-D3(BJ)": 0.63}, "band_edges_from_the_vacuum_eV": {"r²SCAN+rVV10": {"highest_filled": -4.75, "lowest_empty": -4.45}, "HSE06-D3(BJ)": {"highest_filled": -4.82, "lowest_empty": -4.2}}, "dipole_e_Å": -0.03, "positions_Å": "C6 6.33 6.33 24.48; Ge8 7.65 7.65 24.69; Ge12 6.99 4.56 23.96; Ge13 4.56 6.99 23.97"}, {"state": "C in the second atomic layer", "formula": "Ge₁₁₁CH₁₆", "forms_relaxed_by_dft": 4, "bonded_neighbours_Å": {"C12": "Ge6 2.00, Ge22 2.05, Ge20 2.06, Ge4 2.16"}, "loewdin_charges_e": {"C12": -0.67, "mean of all atoms": 0.03}, "gap_eV": {"r²SCAN+rVV10": 0.41, "HSE06-D3(BJ)": 0.66}, "band_edges_from_the_vacuum_eV": {"r²SCAN+rVV10": {"highest_filled": -4.9, "lowest_empty": -4.49}, "HSE06-D3(BJ)": {"highest_filled": -4.94, "lowest_empty": -4.28}}, "dipole_e_Å": -0.12, "positions_Å": "Ge4 8.35 3.57 25.17; Ge6 6.31 6.14 24.46; C12 7.09 4.48 23.66; Ge20 5.84 3.13 22.75; Ge22 8.47 5.43 22.49"}, {"state": "C in the third atomic layer (between the dimer rows)", "formula": "Ge₁₁₁CH₁₆", "forms_relaxed_by_dft": 2, "bonded_neighbours_Å": {"C20": "Ge26 2.09, Ge27 2.10, Ge9 2.11, Ge12 2.11"}, "loewdin_charges_e": {"C20": -0.61, "mean of all atoms": 0.03}, "gap_eV": {"r²SCAN+rVV10": 0.27, "HSE06-D3(BJ)": 0.56}, "band_edges_from_the_vacuum_eV": {"r²SCAN+rVV10": {"highest_filled": -4.82, "lowest_empty": -4.56}, "HSE06-D3(BJ)": {"highest_filled": -4.88, "lowest_empty": -4.32}}, "dipole_e_Å": -0.08, "positions_Å": "Ge9 4.51 1.49 23.67; Ge12 6.86 4.13 23.66; C20 5.67 2.82 22.51; Ge26 6.92 1.61 21.36; Ge27 4.41 4.03 21.36"}, {"state": "C in the third atomic layer (under a dimer row)", "formula": "Ge₁₁₁CH₁₆", "forms_relaxed_by_dft": 2, "bonded_neighbours_Å": {"C22": "Ge28 2.02, Ge30 2.02, Ge14 2.08, Ge12 2.08"}, "loewdin_charges_e": {"C22": -0.67, "mean of all atoms": 0.03}, "gap_eV": {"r²SCAN+rVV10": 0.3, "HSE06-D3(BJ)": 0.58}, "band_edges_from_the_vacuum_eV": {"r²SCAN+rVV10": {"highest_filled": -4.91, "lowest_empty": -4.6}, "HSE06-D3(BJ)": {"highest_filled": -4.97, "lowest_empty": -4.39}}, "dipole_e_Å": -0.12, "positions_Å": "Ge12 7.38 4.51 23.52; Ge14 9.59 6.80 23.52; C22 8.49 5.66 22.18; Ge28 9.68 4.44 21.11; Ge30 7.29 6.88 21.11"}, {"state": "C in the fourth atomic layer (between the dimer rows)", "formula": "Ge₁₁₁CH₁₆", "forms_relaxed_by_dft": 2, "bonded_neighbours_Å": {"C27": "Ge38 2.11, Ge35 2.11, Ge21 2.11, Ge20 2.12"}, "loewdin_charges_e": {"C27": -0.61, "mean of all atoms": 0.03}, "gap_eV": {"r²SCAN+rVV10": 0.24, "HSE06-D3(BJ)": 0.54}, "band_edges_from_the_vacuum_eV": {"r²SCAN+rVV10": {"highest_filled": -4.81, "lowest_empty": -4.57}, "HSE06-D3(BJ)": {"highest_filled": -4.88, "lowest_empty": -4.34}}, "dipole_e_Å": -0.08, "positions_Å": "Ge20 5.46 3.03 22.38; Ge21 3.04 5.45 22.38; C27 4.26 4.25 21.13; Ge35 3.07 3.07 19.85; Ge38 5.45 5.45 19.87"}, {"state": "C in the fourth atomic layer (under a dimer row)", "formula": "Ge₁₁₁CH₁₆", "forms_relaxed_by_dft": 2, "bonded_neighbours_Å": {"C30": "Ge22 2.06, Ge24 2.06, Ge38 2.06, Ge40 2.08"}, "loewdin_charges_e": {"C30": -0.65, "mean of all atoms": 0.03}, "gap_eV": {"r²SCAN+rVV10": 0.18, "HSE06-D3(BJ)": 0.48}, "band_edges_from_the_vacuum_eV": {"r²SCAN+rVV10": {"highest_filled": -4.82, "lowest_empty": -4.64}, "HSE06-D3(BJ)": {"highest_filled": -4.9, "lowest_empty": -4.42}}, "dipole_e_Å": -0.09, "positions_Å": "Ge22 8.27 5.90 22.11; Ge24 5.90 8.28 22.11; C30 7.07 7.07 20.93; Ge38 5.84 5.84 19.82; Ge40 8.32 8.32 19.83"}, {"state": "C in the sixth atomic layer", "formula": "Ge₁₁₁CH₁₆", "forms_relaxed_by_dft": 2, "bonded_neighbours_Å": {"C44": "Ge52 2.08, Ge36 2.09, Ge38 2.09, Ge54 2.10"}, "loewdin_charges_e": {"C44": -0.62, "mean of all atoms": 0.03}, "gap_eV": {"r²SCAN+rVV10": 0.29, "HSE06-D3(BJ)": 0.59}, "band_edges_from_the_vacuum_eV": {"r²SCAN+rVV10": {"highest_filled": -4.84, "lowest_empty": -4.55}, "HSE06-D3(BJ)": {"highest_filled": -4.91, "lowest_empty": -4.32}}, "dipole_e_Å": -0.09, "positions_Å": "Ge36 8.27 3.02 19.43; Ge38 5.82 5.40 19.43; C44 7.05 4.22 18.22; Ge52 5.85 3.03 17.00; Ge54 8.29 5.45 17.05"}, {"state": "C in the ninth atomic layer", "formula": "Ge₁₁₁CH₁₆", "forms_relaxed_by_dft": 2, "bonded_neighbours_Å": {"C70": "Ge59 2.09, Ge77 2.10, Ge76 2.10, Ge62 2.10"}, "loewdin_charges_e": {"C70": -0.62, "mean of all atoms": 0.03}, "gap_eV": {"r²SCAN+rVV10": 0.23, "HSE06-D3(BJ)": 0.55}, "band_edges_from_the_vacuum_eV": {"r²SCAN+rVV10": {"highest_filled": -4.81, "lowest_empty": -4.57}, "HSE06-D3(BJ)": {"highest_filled": -4.89, "lowest_empty": -4.34}}, "dipole_e_Å": -0.07, "positions_Å": "Ge59 4.44 4.44 15.18; Ge62 6.87 6.87 15.21; C70 5.66 5.66 13.99; Ge76 6.88 4.44 12.79; Ge77 4.44 6.88 12.79"}]}, "run_times": ["r²SCAN+rVV10 relaxation in our DFT code, with the learned potential PET-MAD choosing the steps, 18 runs (128 atoms): 324 to 851 s each on 16 vCPUs (AMD EPYC, AMD EPYC 9755, AMD EPYC 9R45, Intel Xeon, Intel Xeon 6975P-C, Intel Xeon Platinum 8259CL, Intel Xeon Platinum 8375C, Intel Xeon Platinum 8488C).", "r²SCAN+rVV10 single point in our DFT code, with a search for lower electronic states, 18 runs (128 atoms): 322 to 1,608 s each on 16 vCPUs (AMD EPYC, AMD EPYC 9755, Intel Xeon).", "rev-vdW-DF2 single point in our DFT code, with a search for lower electronic states, 8 runs (128 atoms): 239 to 592 s each on 16 vCPUs (AMD EPYC, AMD EPYC 9R45, Intel Xeon).", "RPBE single point in our DFT code, with a search for lower electronic states, 8 runs (128 atoms): 203 to 1,016 s each on 16 vCPUs (AMD EPYC, Intel Xeon, Intel Xeon 6975P-C).", "HSE06-D3(BJ) single point in our DFT code, with a search for lower electronic states, 8 runs (128 atoms): 711 to 1,858 s each on 32 vCPUs (AMD EPYC, AMD EPYC 9755, Intel Xeon)."]}